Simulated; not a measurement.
{"formula": "BaPd2Si", "space_group": "R-3m", "property": "Bader charges", "method": {"name": "r²SCAN, with Bader's analysis of the density", "program": "our DFT code", "known_error": "In our tests on over 100 crystals, our DFT code's and VASP's mean charges of an element differed by 0.01 e in the median, and by about 0.3 e at most, in perchlorates, where our DFT code's match a calculation with all the electrons."}, "notes": ["A Bader charge is not an oxidation state: in a salt it's usually smaller, and in an alloy it also counts how the atoms share the space.", "Our own script averages the atoms' charges, and gives any maximum of the density on a bond between two like atoms of a non-metal or metalloid to those atoms.", "Electrons between the atoms, as in an electride, count as an atom's unless the density has a maximum there."], "values": {"mean_charges_e": {"Ba": 1.26, "Pd": -0.72, "Si": 0.17}, "mean_basin_volumes_Å3": {"Ba": 27.8, "Pd": 22.1, "Si": 18.7}}, "structure": {"cell": {"a": 4.286, "c": 17.09}, "sites": [["Ba", "3a", 0, 0, 0], ["Pd", "6c", 0, 0, 0.1973], ["Si", "3b", 0, 0, 0.5]], "relaxed_in": "r²SCAN", "starting_structure": "a calculated one from the Alexandria database"}, "ground_state": {"method": "r²SCAN", "program": "our DFT code", "energy_above_hull_meV_per_atom": 42, "magnetic_order": "none"}, "notes_on_the_results": {"notes": ["The remaining notes are on the crystal's structure and ground state.", "Another structure of this formula, one from OQMD in space group Pnma, lies 38 meV per atom below the crystal."]}, "run_times": {"this_property": ["Our DFT code, r²SCAN single point with Bader charges (4 atoms, 2,560 k-points): 18 s on 4 vCPUs (Intel Xeon)."]}}